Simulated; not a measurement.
{"formula": "AgInGa2", "space_group": "C2/m", "property": "orbital make-up of the electronic states", "method": {"name": "r²SCAN, with Löwdin's projections of the states", "program": "our DFT code", "known_error": "In our tests on 61 crystals, our DFT code and VASP agreed within 0.05 eV on a centre and 1 point on a share nine times in ten, but another choice of orbitals often changes a share by 10 to 60% of itself, and typically moves a centre by 0.1 eV, or by 0.3 for an early metal's d and 0.7 for a metal's p."}, "notes": ["Our DFT code projects the states on free atoms' orbitals, made orthogonal by Löwdin's method, and our own script averages over energy, so counts and shares are approximate.", "A shell's centre is the mean energy of the middle 80% of its filled states, over all its element's atoms, and its marks are the means around their 10% and 90% points. Its count includes its share of the bonds, so a formally empty shell has one too.", "Energies are from the Fermi level, and states are counted down to −12 eV, or −17 for In 5s, In 5p, Ga 4s and Ga 4p. A shell may have gaps between its marks, so its centre is a mean and needn't be a level. Weight in a distant band can pull a mark far out, and the centre too.", "Densities of states are of both spins, and are converged to about 5%, except beside narrow peaks and in dips. Those at the Fermi level are averaged over about 0.1 eV, so beside a steep edge they take in its tail.", "The rest of the states lies in shells that aren't named, such as most elements' outer s, or in no orbital, as between the atoms. Most metals' empty p shells aren't projected on, so their neighbours' counts and shares take in part of that weight.", "These states are calculated without spin–orbit coupling, which would split In 5p."], "values": {"filled_shells": {"Ag 4d": {"electrons_per_atom": 9.7, "centre_eV": -5.54, "lower_mark_eV": -6.6, "upper_mark_eV": -4.3}, "In 5s": {"electrons_per_atom": 1.1, "centre_eV": -5.26, "lower_mark_eV": -8.9, "upper_mark_eV": -1.3}, "In 5p": {"electrons_per_atom": 1.9, "centre_eV": -3.79, "lower_mark_eV": -8.4, "upper_mark_eV": -0.7}, "Ga 4s": {"electrons_per_atom": 1.3, "centre_eV": -5.79, "lower_mark_eV": -9.3, "upper_mark_eV": -1.4}, "Ga 4p": {"electrons_per_atom": 2.0, "centre_eV": -3.58, "lower_mark_eV": -8.1, "upper_mark_eV": -0.6}}, "states_at_the_fermi_level_per_eV_per_atom": 0.32, "mean_states_per_eV_per_atom_in_ranges_from_the_fermi_level": {"−1.5 to 0 eV": 0.36, "−0.3 to 0 eV": 0.34, "0 to 0.3 eV": 0.34, "0 to 1.5 eV": 0.36}, "shares_at_the_fermi_level_percent": {"Ga 4p": 48, "In 5p": 20, "Ga 4s": 14, "In 5s": 7, "Ag 4d": 5, "the rest": 6}, "states_at_the_fermi_level_per_eV_per_atom_of_its_element": {"Ag 4d": 0.061, "In 5s": 0.091, "In 5p": 0.26, "Ga 4s": 0.088, "Ga 4p": 0.31}}, "structure": {"cell": {"a": 8.555, "b": 3.127, "c": 6.09, "beta": 95.81}, "sites": [["Ag", "2a", 0, 0, 0], ["In", "2c", 0, 0, 0.5], ["Ga", "4i", 0.2739, 0, 0.7948]], "relaxed_in": "r²SCAN", "starting_structure": "a calculated one from the Alexandria database"}, "ground_state": {"method": "r²SCAN", "program": "our DFT code", "energy_above_hull_meV_per_atom": 111, "magnetic_order": "none"}, "notes_on_the_results": {"notes": ["Within 1.5 eV of the Fermi level the density of states, per eV and atom and averaged over about 0.1 eV, is highest (0.42) at −1.00 eV. Within 1.5 eV of the Fermi level it is lowest (0.32) at −0.55 eV."]}, "run_times": {"this_property": ["Our DFT code, r²SCAN single point with density of states (4 atoms, 864 k-points, 5,324-point k-mesh for the density of states): 35 s on 16 vCPUs (Intel Xeon)."]}}